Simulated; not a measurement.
{"material": "amorphous TiO₂ on GaP", "family": "amorphous insulators on silicon, germanium and other cubic channels", "design": {"channel": "GaP", "host": "Ti", "guest": null, "share": 0.3, "nitrogen": 0}, "what": "one periodic stack of amorphous TiO₂ and GaP(001), with two interfaces", "formula": "Ga48Ti40O92P40", "method": "A stack is periodic, with two abrupt interfaces on GaP(001), and has no native oxide, interlayer, hydrogen or fixed charge. Both of the channel's faces end in Ga. The insulator has just enough extra anions to take the electrons of the faces' cut bonds. The insulator was melted and quenched between the faces by the learned potential PET-MAD, with every mass set to 25 u, under restraints that keep the channel whole, its back bonds free of anions, the anions apart and the film unpolarised. Then r²SCAN relaxed it for up to about eight steps at one k-point, with the channel's inner planes held, and lined up the two sides by the potentials at their atoms. The insulator's edges are medians over 6 cells of the glass alone, which PET-MAD quenched and r²SCAN relaxed. They are from PBE0 with 1/ε∞ of exact exchange, in one snapshot of PET-MAD's zero-point and 300 K vibrations. The channel's edges are HSE06's at r²SCAN's lattice, with the valence edge raised as spin–orbit coupling raises r²SCAN's. The code is our DFT code, but for the channel's lattice and spin–orbit shift and the glass's ε∞, which are VASP's.", "check_against_measurements": {"summary": "This method failed its check, against internal photoemission from one group on 12 channels and photoemission from seven groups on silicon. Between channels, a change in the insulator's conduction edge over the channel's valence edge was 0.68 eV off (root mean square), where 0.5 was allowed and predicting no change gives 0.70. A change of insulator was 0.69 eV off for electrons, against 0.64, and 0.87 for holes, against 0.92. Without silica, both were about twice as far off as predicting no change. Against internal photoemission, the conduction edges of insulators other than silica lay 0.5 eV too low on silicon, on average, and 0.5 eV too high on germanium. Barriers for holes were 0.7 eV too high on average, and Al₂O₃'s and HfO₂'s on silicon 0.9 to 2.3 eV too high. Nine of the alloy channels weren't compared, SiGe among them. The channel's gap, which the barrier for electrons subtracts, is unchecked, as are the density, the permittivity and the bonds.", "properties": {}}, "caveats": ["The potential feels no long-range field, and it sets where the ions near the interface end up, and so the interface's dipole. Melting eight pairs again in r²SCAN moved their mean barriers by up to 0.7 eV, and the standard errors leave that out.", "A stack has a gap if r²SCAN gives it over 0.3 eV at its one k-point. The others are averaged in, and the mean is unsound if they are the majority.", "By our own rule, a cell is partly crystallised if its cations' strongest Bragg peak is over half a perfect crystal's. Glassy ones have 0.15 to 0.4 of it, and some lie between.", "The hybrid's gaps of these glasses can miss those of real films by about 2 eV either way. Silica's is 9.9 eV against a measured 8.9 (Afanas'ev and Stesmans, 2000)."], "this_stack": {"electron_barrier_ev": 0.099, "hole_barrier_ev": 2.325, "r2scan_gap_at_one_k_point_ev": 1.576}, "mean_of_all_stacks": {"electron_barrier_ev": -0.018, "hole_barrier_ev": 2.441, "percent_with_a_gap": 100.0}, "partly_crystallised": false, "strongest_bragg_peak_of_the_cations": 0.261, "mean_atom_of_the_channel_faces": {"bonds_to_insulator_anions": 2.125, "bonds_to_insulator_cations": 0.0, "bonds_along_the_face": 0.0, "share_with_under_four_bonds": 0.0}, "largest_force_left_ev_angstrom": 0.718, "quench_ps": 14.1, "structure_from_learned_potential": {"lattice_angstrom": [[10.9, 0.0, 0.0], [0.0, 10.9, 0.0], [0.0, 0.0, 30.975]], "sites_fractional": [["Ga", 0.9929, 0.9882, 0.4336], ["Ga", 0.2671, 0.2711, 0.4508], ["Ga", 0.0023, 0.516, 0.4434], ["Ga", 0.2313, 0.7345, 0.4377], ["Ga", 0.5358, 0.0251, 0.4386], ["Ga", 0.7448, 0.2489, 0.4338], ["Ga", 0.484, 0.4888, 0.4365], ["Ga", 0.7774, 0.7751, 0.4454], ["P", 0.1226, 0.372, 0.4028], ["P", 0.3734, 0.1282, 0.4027], ["P", 0.1281, 0.8727, 0.3929], ["P", 0.3702, 0.6237, 0.3946], ["P", 0.6182, 0.3745, 0.3932], ["P", 0.8746, 0.1243, 0.3934], ["P", 0.6324, 0.8743, 0.3979], ["P", 0.8684, 0.6257, 0.3985], ["Ga", 0.0027, 0.252, 0.3533], ["Ga", 0.2534, 0.0024, 0.3531], ["Ga", 0.9969, 0.7467, 0.3523], ["Ga", 0.2452, 0.4951, 0.3531], ["Ga", 0.4947, 0.2464, 0.3521], ["Ga", 0.7498, 0.9984, 0.3509], ["Ga", 0.5003, 0.7508, 0.3532], ["Ga", 0.7485, 0.5014, 0.3525], ["P", 0.125, 0.125, 0.3079], ["P", 0.375, 0.375, 0.3079], ["P", 0.125, 0.625, 0.3079], ["P", 0.375, 0.875, 0.3079], ["P", 0.625, 0.125, 0.3079], ["P", 0.875, 0.375, 0.3079], ["P", 0.625, 0.625, 0.3079], ["P", 0.875, 0.875, 0.3079], ["Ga", 0.0, 0.0, 0.2639], ["Ga", 0.25, 0.25, 0.2639], ["Ga", 0.0, 0.5, 0.2639], ["Ga", 0.25, 0.75, 0.2639], ["Ga", 0.5, 0.0, 0.2639], ["Ga", 0.75, 0.25, 0.2639], ["Ga", 0.5, 0.5, 0.2639], ["Ga", 0.75, 0.75, 0.2639], ["P", 0.125, 0.375, 0.2199], ["P", 0.375, 0.125, 0.2199], ["P", 0.125, 0.875, 0.2199], ["P", 0.375, 0.625, 0.2199], ["P", 0.625, 0.375, 0.2199], ["P", 0.875, 0.125, 0.2199], ["P", 0.625, 0.875, 0.2199], ["P", 0.875, 0.625, 0.2199], ["Ga", 0.0, 0.25, 0.1759], ["Ga", 0.25, 0.0, 0.1759], ["Ga", 0.0, 0.75, 0.1759], ["Ga", 0.25, 0.5, 0.1759], ["Ga", 0.5, 0.25, 0.1759], ["Ga", 0.75, 0.0, 0.1759], ["Ga", 0.5, 0.75, 0.1759], ["Ga", 0.75, 0.5, 0.1759], ["P", 0.125, 0.125, 0.132], ["P", 0.375, 0.375, 0.132], ["P", 0.125, 0.625, 0.132], ["P", 0.375, 0.875, 0.132], ["P", 0.625, 0.125, 0.132], ["P", 0.875, 0.375, 0.132], ["P", 0.625, 0.625, 0.132], ["P", 0.875, 0.875, 0.132], ["Ga", 0.0015, 0.0022, 0.0892], ["Ga", 0.2517, 0.2538, 0.0856], ["Ga", 0.9983, 0.4981, 0.0865], ["Ga", 0.2479, 0.753, 0.0877], ["Ga", 0.4965, 0.0026, 0.0875], ["Ga", 0.7521, 0.2504, 0.0855], ["Ga", 0.4948, 0.4991, 0.0876], ["Ga", 0.7462, 0.7519, 0.0892], ["P", 0.1232, 0.3784, 0.038], ["P", 0.3691, 0.1211, 0.0427], ["P", 0.1288, 0.8861, 0.0459], ["P", 0.3595, 0.6175, 0.0427], ["P", 0.6197, 0.3786, 0.0431], ["P", 0.8807, 0.1178, 0.0425], ["P", 0.6227, 0.8749, 0.0444], ["P", 0.8654, 0.6247, 0.0459], ["Ga", 0.0246, 0.2196, 0.9988], ["Ga", 0.2431, 0.9988, 0.991], ["Ga", 0.9869, 0.7664, 0.0098], ["Ga", 0.202, 0.5391, 0.9923], ["Ga", 0.5208, 0.2214, 0.0039], ["Ga", 0.7593, 0.9835, 0.9987], ["Ga", 0.5054, 0.7308, 0.0073], ["Ga", 0.7267, 0.5209, 0.9999], ["O", 0.0604, 0.2178, 0.6374], ["O", 0.7934, 0.9388, 0.8614], ["O", 0.5887, 0.5027, 0.8113], ["Ti", 0.9169, 0.2939, 0.6223], ["O", 0.5347, 0.1213, 0.6491], ["Ti", 0.7513, 0.4918, 0.8019], ["O", 0.9664, 0.5672, 0.7236], ["O", 0.2628, 0.3104, 0.9152], ["O", 0.007, 0.8392, 0.716], ["O", 0.0158, 0.0521, 0.8846], ["Ti", 0.6771, 0.0672, 0.6284], ["O", 0.2377, 0.2456, 0.5096], ["O", 0.7768, 0.345, 0.7802], ["O", 0.5191, 0.5557, 0.8948], ["O", 0.9583, 0.9885, 0.6503], ["O", 0.6369, 0.0178, 0.5715], ["O", 0.4581, 0.1989, 0.5439], ["Ti", 0.3674, 0.8765, 0.9159], ["O", 0.2641, 0.1305, 0.6174], ["Ti", 0.0722, 0.6249, 0.5272], ["Ti", 0.5955, 0.6097, 0.5285], ["O", 0.8375, 0.3429, 0.4694], ["Ti", 0.6657, 0.7411, 0.7531], ["Ti", 0.7458, 0.1809, 0.7641], ["O", 0.2868, 0.3397, 0.5839], ["O", 0.5229, 0.7746, 0.7269], ["O", 0.5018, 0.2344, 0.9435], ["O", 0.7986, 0.8312, 0.7422], ["Ti", 0.961, 0.7645, 0.7716], ["Ti", 0.0303, 0.1782, 0.7518], ["O", 0.0655, 0.0414, 0.4836], ["O", 0.3716, 0.4012, 0.4705], ["O", 0.3694, 0.3115, 0.6738], ["O", 0.5204, 0.7627, 0.5475], ["O", 0.8849, 0.8598, 0.9744], ["Ti", 0.123, 0.1692, 0.9061], ["O", 0.0871, 0.5622, 0.8439], ["O", 0.141, 0.1211, 0.9692], ["O", 0.7907, 0.1893, 0.6278], ["O", 0.2246, 0.4849, 0.7593], ["O", 0.4612, 0.3065, 0.8572], ["Ti", 0.3295, 0.4254, 0.5331], ["O", 0.5324, 0.9722, 0.4965], ["O", 0.7434, 0.7169, 0.9043], ["O", 0.2153, 0.5419, 0.5375], ["O", 0.2945, 0.4857, 0.8467], ["O", 0.2237, 0.551, 0.9321], ["Ti", 0.2366, 0.2987, 0.638], ["Ti", 0.648, 0.1296, 0.9251], ["O", 0.7225, 0.9509, 0.6663], ["O", 0.9825, 0.8975, 0.8042], ["Ti", 0.4643, 0.4675, 0.849], ["O", 0.3315, 0.8023, 0.4784], ["O", 0.5979, 0.8067, 0.8023], ["Ti", 0.2215, 0.5934, 0.8017], ["O", 0.7175, 0.5753, 0.7425], ["O", 0.1457, 0.4267, 0.6604], ["O", 0.1587, 0.132, 0.7901], ["Ti", 0.4139, 0.8711, 0.5202], ["O", 0.0423, 0.3276, 0.7349], ["O", 0.8121, 0.6694, 0.6609], ["Ti", 0.4262, 0.8157, 0.7742], ["Ti", 0.3902, 0.208, 0.8985], ["O", 0.6622, 0.0737, 0.7982], ["Ti", 0.5736, 0.9678, 0.8345], ["O", 0.9075, 0.1535, 0.8009], ["O", 0.7226, 0.9716, 0.9381], ["O", 0.1186, 0.6325, 0.4637], ["O", 0.622, 0.6378, 0.9761], ["O", 0.7033, 0.2671, 0.5366], ["O", 0.9306, 0.3307, 0.5659], ["Ti", 0.708, 0.8583, 0.5467], ["O", 0.2007, 0.8623, 0.9498], ["O", 0.3218, 0.9905, 0.5457], ["O", 0.4679, 0.5081, 0.5462], ["Ti", 0.4839, 0.2057, 0.6961], ["Ti", 0.6041, 0.1421, 0.5268], ["Ti", 0.8328, 0.8514, 0.9128], ["Ti", 0.1213, 0.496, 0.712], ["O", 0.7853, 0.433, 0.9545], ["O", 0.6352, 0.1494, 0.4643], ["O", 0.7584, 0.2272, 0.9012], ["O", 0.0752, 0.3014, 0.8705], ["O", 0.5867, 0.5663, 0.4742], ["O", 0.7357, 0.5224, 0.5545], ["O", 0.1865, 0.6491, 0.693], ["Ti", 0.8692, 0.9513, 0.6956], ["O", 0.0794, 0.7894, 0.5298], ["O", 0.4263, 0.9629, 0.808], ["O", 0.1374, 0.0852, 0.7125], ["O", 0.8461, 0.9444, 0.5417], ["O", 0.9835, 0.7521, 0.8967], ["O", 0.6301, 0.2313, 0.7246], ["Ti", 0.573, 0.6968, 0.9161], ["O", 0.8488, 0.4439, 0.6452], ["O", 0.9524, 0.517, 0.5019], ["O", 0.2816, 0.8785, 0.7433], ["O", 0.9036, 0.872, 0.462], ["Ti", 0.2991, 0.1514, 0.5565], ["O", 0.6591, 0.132, 0.9877], ["Ti", 0.2544, 0.0527, 0.7522], ["O", 0.3873, 0.9933, 0.9566], ["Ti", 0.8272, 0.5442, 0.6951], ["O", 0.5191, 0.8366, 0.8838], ["O", 0.0881, 0.6625, 0.9799], ["O", 0.3675, 0.68, 0.798], ["Ti", 0.8263, 0.3901, 0.5251], ["O", 0.9939, 0.4966, 0.9106], ["O", 0.2697, 0.0902, 0.8884], ["Ti", 0.8676, 0.3617, 0.9137], ["Ti", 0.9356, 0.5997, 0.8659], ["O", 0.0822, 0.0225, 0.573], ["O", 0.3951, 0.1231, 0.7347], ["O", 0.2634, 0.763, 0.883], ["Ti", 0.1474, 0.726, 0.9218], ["O", 0.7448, 0.7481, 0.5868], ["O", 0.8655, 0.6476, 0.8082], ["O", 0.818, 0.4688, 0.8593], ["O", 0.4387, 0.7549, 0.9521], ["Ti", 0.8279, 0.6064, 0.6022], ["Ti", 0.1119, 0.0355, 0.6296], ["Ti", 0.1696, 0.8083, 0.7007], ["O", 0.1874, 0.8945, 0.6517], ["O", 0.9737, 0.6147, 0.5808], ["Ti", 0.1595, 0.4399, 0.8874], ["O", 0.9792, 0.2639, 0.9438], ["Ti", 0.9239, 0.0225, 0.8372], ["Ti", 0.0105, 0.9429, 0.5259], ["O", 0.7136, 0.7497, 0.5004], ["O", 0.5381, 0.0779, 0.8808], ["O", 0.8671, 0.1027, 0.7252], ["O", 0.1147, 0.707, 0.7778]]}, "structure_after_r2scan": {"lattice_angstrom": [[10.9, 0.0, 0.0], [0.0, 10.9, 0.0], [0.0, 0.0, 30.975]], "sites_fractional": [["Ga", 0.9773, 0.9788, 0.4422], ["Ga", 0.2746, 0.2632, 0.4508], ["Ga", 0.0019, 0.5098, 0.4445], ["Ga", 0.2326, 0.7351, 0.4361], ["Ga", 0.5381, 0.0232, 0.438], ["Ga", 0.7489, 0.2527, 0.4338], ["Ga", 0.4864, 0.4878, 0.4347], ["Ga", 0.7649, 0.7682, 0.4439], ["P", 0.1254, 0.3687, 0.4037], ["P", 0.3753, 0.1243, 0.4018], ["P", 0.1168, 0.8737, 0.3959], ["P", 0.3693, 0.6217, 0.3935], ["P", 0.6206, 0.3738, 0.3923], ["P", 0.8782, 0.1216, 0.3961], ["P", 0.6283, 0.8711, 0.3962], ["P", 0.8706, 0.6248, 0.3994], ["Ga", 0.0027, 0.25, 0.354], ["Ga", 0.2479, 0.999, 0.3541], ["Ga", 0.9964, 0.7464, 0.3524], ["Ga", 0.2439, 0.4927, 0.3531], ["Ga", 0.495, 0.2455, 0.3518], ["Ga", 0.7513, 0.9988, 0.3518], ["Ga", 0.4983, 0.7494, 0.3521], ["Ga", 0.7498, 0.5023, 0.3523], ["P", 0.125, 0.125, 0.3079], ["P", 0.375, 0.375, 0.3079], ["P", 0.125, 0.625, 0.3079], ["P", 0.375, 0.875, 0.3079], ["P", 0.625, 0.125, 0.3079], ["P", 0.875, 0.375, 0.3079], ["P", 0.625, 0.625, 0.3079], ["P", 0.875, 0.875, 0.3079], ["Ga", 0.0, 0.0, 0.2639], ["Ga", 0.25, 0.25, 0.2639], ["Ga", 0.0, 0.5, 0.2639], ["Ga", 0.25, 0.75, 0.2639], ["Ga", 0.5, 0.0, 0.2639], ["Ga", 0.75, 0.25, 0.2639], ["Ga", 0.5, 0.5, 0.2639], ["Ga", 0.75, 0.75, 0.2639], ["P", 0.125, 0.375, 0.2199], ["P", 0.375, 0.125, 0.2199], ["P", 0.125, 0.875, 0.2199], ["P", 0.375, 0.625, 0.2199], ["P", 0.625, 0.375, 0.2199], ["P", 0.875, 0.125, 0.2199], ["P", 0.625, 0.875, 0.2199], ["P", 0.875, 0.625, 0.2199], ["Ga", 0.0, 0.25, 0.1759], ["Ga", 0.25, 0.0, 0.1759], ["Ga", 0.0, 0.75, 0.1759], ["Ga", 0.25, 0.5, 0.1759], ["Ga", 0.5, 0.25, 0.1759], ["Ga", 0.75, 0.0, 0.1759], ["Ga", 0.5, 0.75, 0.1759], ["Ga", 0.75, 0.5, 0.1759], ["P", 0.125, 0.125, 0.132], ["P", 0.375, 0.375, 0.132], ["P", 0.125, 0.625, 0.132], ["P", 0.375, 0.875, 0.132], ["P", 0.625, 0.125, 0.132], ["P", 0.875, 0.375, 0.132], ["P", 0.625, 0.625, 0.132], ["P", 0.875, 0.875, 0.132], ["Ga", 0.003, 0.0013, 0.089], ["Ga", 0.2519, 0.2518, 0.085], ["Ga", 0.0008, 0.4966, 0.0869], ["Ga", 0.247, 0.7547, 0.0876], ["Ga", 0.4984, 0.0011, 0.0872], ["Ga", 0.7531, 0.2499, 0.086], ["Ga", 0.4951, 0.4998, 0.0877], ["Ga", 0.7483, 0.7512, 0.0895], ["P", 0.1266, 0.3792, 0.037], ["P", 0.3725, 0.1194, 0.0399], ["P", 0.1331, 0.8907, 0.0446], ["P", 0.3627, 0.6211, 0.0422], ["P", 0.6223, 0.3796, 0.0432], ["P", 0.8852, 0.1219, 0.0423], ["P", 0.6304, 0.8785, 0.044], ["P", 0.8705, 0.6256, 0.0463], ["Ga", 0.0276, 0.2215, 0.9968], ["Ga", 0.2498, 0.0069, 0.9861], ["Ga", 0.9915, 0.7676, 0.0102], ["Ga", 0.2081, 0.5428, 0.9926], ["Ga", 0.5252, 0.2257, 0.0028], ["Ga", 0.7666, 0.9912, 0.9977], ["Ga", 0.5132, 0.7335, 0.0086], ["Ga", 0.7326, 0.5216, 0.0014], ["O", 0.1002, 0.2293, 0.6389], ["O", 0.7868, 0.9226, 0.8594], ["O", 0.6001, 0.4828, 0.8122], ["Ti", 0.9526, 0.2943, 0.6209], ["O", 0.5827, 0.1203, 0.6392], ["Ti", 0.7629, 0.4935, 0.8013], ["O", 0.9931, 0.5721, 0.7187], ["O", 0.2611, 0.3147, 0.9198], ["O", 0.037, 0.8423, 0.716], ["O", 0.9862, 0.0599, 0.8817], ["Ti", 0.7239, 0.0579, 0.621], ["O", 0.2625, 0.2342, 0.5107], ["O", 0.8013, 0.3511, 0.779], ["O", 0.5386, 0.5548, 0.8957], ["O", 0.9985, 0.9891, 0.6484], ["O", 0.6968, 0.0046, 0.5619], ["O", 0.4782, 0.1757, 0.5471], ["Ti", 0.3826, 0.8741, 0.9133], ["O", 0.3113, 0.1303, 0.6245], ["Ti", 0.0965, 0.6184, 0.5265], ["Ti", 0.6041, 0.603, 0.5268], ["O", 0.8455, 0.3499, 0.4677], ["Ti", 0.6912, 0.7428, 0.7477], ["Ti", 0.7868, 0.1843, 0.7622], ["O", 0.3046, 0.3303, 0.5835], ["O", 0.5472, 0.7837, 0.7235], ["O", 0.5076, 0.2398, 0.9426], ["O", 0.8265, 0.834, 0.7386], ["Ti", 0.9807, 0.7738, 0.7724], ["Ti", 0.0678, 0.1839, 0.7502], ["O", 0.0797, 0.0158, 0.4874], ["O", 0.3794, 0.3936, 0.4683], ["O", 0.4266, 0.3182, 0.6699], ["O", 0.5079, 0.735, 0.5429], ["O", 0.8909, 0.8616, 0.9743], ["Ti", 0.1048, 0.1712, 0.9023], ["O", 0.107, 0.5765, 0.8468], ["O", 0.1331, 0.1155, 0.9647], ["O", 0.834, 0.1807, 0.6251], ["O", 0.2435, 0.4936, 0.7636], ["O", 0.4592, 0.2966, 0.8616], ["Ti", 0.3478, 0.4081, 0.5308], ["O", 0.5409, 0.9665, 0.4951], ["O", 0.7614, 0.7203, 0.9072], ["O", 0.2313, 0.5257, 0.5348], ["O", 0.3121, 0.4913, 0.8488], ["O", 0.236, 0.5594, 0.9323], ["Ti", 0.2799, 0.3017, 0.6395], ["Ti", 0.6559, 0.1433, 0.9243], ["O", 0.7611, 0.948, 0.662], ["O", 0.9858, 0.9108, 0.8041], ["Ti", 0.4785, 0.4561, 0.8523], ["O", 0.3436, 0.8086, 0.4718], ["O", 0.6297, 0.7901, 0.799], ["Ti", 0.2447, 0.6063, 0.8048], ["O", 0.7408, 0.575, 0.7419], ["O", 0.197, 0.4312, 0.6645], ["O", 0.2074, 0.1468, 0.7831], ["Ti", 0.4246, 0.8601, 0.5168], ["O", 0.0715, 0.3333, 0.7327], ["O", 0.8212, 0.6622, 0.6589], ["Ti", 0.4596, 0.8202, 0.7734], ["Ti", 0.3752, 0.2041, 0.9029], ["O", 0.7321, 0.0726, 0.8014], ["Ti", 0.6121, 0.9542, 0.8402], ["O", 0.9484, 0.1668, 0.7966], ["O", 0.7464, 0.9896, 0.9362], ["O", 0.1198, 0.6342, 0.4636], ["O", 0.6276, 0.6381, 0.9772], ["O", 0.7228, 0.2588, 0.535], ["O", 0.9547, 0.3278, 0.5646], ["Ti", 0.7774, 0.8559, 0.5388], ["O", 0.2306, 0.8561, 0.9525], ["O", 0.3299, 0.9754, 0.5449], ["O", 0.489, 0.4801, 0.5436], ["Ti", 0.5321, 0.2004, 0.6877], ["Ti", 0.622, 0.132, 0.5247], ["Ti", 0.8502, 0.8604, 0.9136], ["Ti", 0.1507, 0.5, 0.7139], ["O", 0.7932, 0.4443, 0.954], ["O", 0.6372, 0.1505, 0.4629], ["O", 0.7615, 0.2444, 0.8992], ["O", 0.0791, 0.3131, 0.8686], ["O", 0.5894, 0.5661, 0.4717], ["O", 0.7515, 0.5156, 0.555], ["O", 0.222, 0.6532, 0.696], ["Ti", 0.903, 0.9533, 0.6935], ["O", 0.1402, 0.7799, 0.5334], ["O", 0.4754, 0.9645, 0.8045], ["O", 0.1721, 0.0888, 0.7068], ["O", 0.9295, 0.9066, 0.5524], ["O", 0.0011, 0.7616, 0.8975], ["O", 0.6711, 0.2217, 0.7205], ["Ti", 0.5944, 0.6945, 0.9177], ["O", 0.8787, 0.4389, 0.6445], ["O", 0.9673, 0.5129, 0.5035], ["O", 0.3091, 0.885, 0.7444], ["O", 0.8516, 0.8961, 0.4691], ["Ti", 0.3124, 0.1361, 0.5602], ["O", 0.6614, 0.1337, 0.987], ["Ti", 0.2955, 0.0589, 0.7456], ["O", 0.3805, 0.0269, 0.9394], ["Ti", 0.8512, 0.54, 0.6933], ["O", 0.5379, 0.8324, 0.8816], ["O", 0.0942, 0.6666, 0.9789], ["O", 0.3903, 0.6885, 0.7978], ["Ti", 0.8411, 0.3855, 0.5255], ["O", 0.0058, 0.505, 0.9105], ["O", 0.2455, 0.1103, 0.8797], ["Ti", 0.8727, 0.3743, 0.9127], ["Ti", 0.9504, 0.6106, 0.8658], ["O", 0.1393, 0.0587, 0.5776], ["O", 0.4377, 0.1112, 0.7236], ["O", 0.2779, 0.7709, 0.8818], ["Ti", 0.1617, 0.7269, 0.9229], ["O", 0.7597, 0.7488, 0.5823], ["O", 0.8907, 0.6547, 0.8074], ["O", 0.8314, 0.481, 0.8585], ["O", 0.4628, 0.7733, 0.9523], ["Ti", 0.8422, 0.6075, 0.5991], ["Ti", 0.1551, 0.0461, 0.6387], ["Ti", 0.2, 0.81, 0.703], ["O", 0.2247, 0.896, 0.6539], ["O", 0.989, 0.6195, 0.5788], ["Ti", 0.1676, 0.4456, 0.8878], ["O", 0.9805, 0.2716, 0.9424], ["Ti", 0.9029, 0.0324, 0.8315], ["Ti", 0.0866, 0.9394, 0.5376], ["O", 0.7256, 0.7286, 0.501], ["O", 0.5696, 0.0732, 0.8779], ["O", 0.9055, 0.1025, 0.7227], ["O", 0.1357, 0.7184, 0.7797]]}, "definitions": "The barrier for holes is the channel's valence edge less the insulator's, and that for electrons is the insulator's conduction edge less the channel's. By our own rule, the glass's valence edge passes over one filled level for every 20 anions, which in oxides usually puts it 0.2 to 0.7 eV under the highest, and with nitrogen can put it further. Its conduction edge passes over up to as many empty levels that are spread over fewer than ten atoms.", "run_times": ["r²SCAN and HSE06 on the channel's crystal in our DFT code (8 atoms): 15 s on 16 vCPUs (AMD EPYC).", "melt, quench and vibrations of the glass with PET-MAD, 6 runs (105 atoms): 1,273 to 3,228 s each on 4 vCPUs (AMD EPYC, Intel Xeon).", "r²SCAN relaxation of the glass in our DFT code, 6 runs (105 atoms): 143 to 1,404 s each on 16 vCPUs (AMD EPYC, Intel Xeon).", "levels of the glass in our DFT code, once with HSE06 and twice with dielectric-dependent PBE0, 6 runs (105 atoms): 282 to 732 s each on 16 vCPUs (AMD EPYC).", "melt and quench of the insulator on the channel with PET-MAD, 10 runs (220 atoms): 542 to 1,362 s each on 16 vCPUs (Intel Xeon).", "r²SCAN relaxation of the stack in our DFT code, 10 runs (220 atoms): 165 to 493 s each on 16 vCPUs (AMD EPYC, Intel Xeon)."]}